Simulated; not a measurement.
{"material": "amorphous Zn₅₂Ga₂₈Sn₁₁Al₉ oxide", "family": "amorphous oxide semiconductors", "design": {"base": "Zn", "second": "Al", "second_percent": 9, "third": "Ga", "third_percent": 28, "fourth": "Sn", "fourth_percent": 11}, "nominal_atomic_percent": {"Al": 3.92, "Ga": 12.2, "O": 56.43, "Sn": 4.79, "Zn": 22.66}, "method": "One cell of this glass, which learned potentials quenched from the melt and DFT then relaxed. One cell's values scatter about the glass's. Springs kept the hot anions from pairing. So fast a quench leaves more disorder than a real glass has, and the composition may really crystallise or unmix. VASP then calculated the cells in r²SCAN+rVV10 at one k-point, without spin. A cell counts as relaxed if no force is over 0.15 eV/Å. A learned potential proposes how the ions follow a strain or a field, and directions in which it slides are pinned. That can leave one cell's modulus a fifth too high. The moduli are Voigt's averages, an upper bound. Neighbours are counted within 1.32 times the cation's usual distance to its three nearest anions, and their means are over the cations. The mean bond length averages each kind of bond's median. The formation energy is from the elements' crystals and molecules, whose runs had their own cutoff and k-meshes, with no correction. The electrons' responses are plain r²SCAN's. The spectrum is of independent electrons on a finer mesh, with the empty bands raised by HSE06's shift. Tauc's line is fitted where α is 30,000 to 200,000 per cm, and no gap is given where it ends well below the cells' lowest transitions. The index is at 633 nm, from ε∞ in a finite field, with that spectrum's dispersion.", "check_against_measurements": {"summary": "Against measurements on dense films and bulk glasses of oxides and oxynitrides, this method's mean error, and its root-mean-square error in a change, were: density 1% low and 5% (45 cases); Young's modulus 18% low and 21% (29 cases); index 1% high and 3% (34 cases); dielectric constant κ 3% low and 37% (76 cases); Tauc gap 13% low and 23% (31 cases, and 1 with no value). Over amorphous materials of all sorts, they were 1% high and 2% for 50 bond lengths, and 1% high and 13% for 53 coordination numbers. No formation energy or thermal conductivity was compared.", "properties": {"density": {"bar": "met", "least_change_taken_as_resolved": "12%"}, "Young's modulus": {"bar": "missed, with an error in a change of 21% (23% among films), against a bar of 11% and 64% for predicting no change", "least_change_taken_as_resolved": "26%"}, "refractive index": {"bar": "missed, with an error in a change of 4.1% among films, against a bar of 3.5% and 19% for predicting no change", "least_change_taken_as_resolved": "7%"}, "dielectric constant κ": {"bar": "missed, with an error in a change of 37% (45% among films), against a bar of 15% and 90% for predicting no change", "least_change_taken_as_resolved": "57%"}, "mean bond length": {"bar": "missed, with an error in a change of 2.7% among films, against a bar of 2% and 22% for predicting no change", "least_change_taken_as_resolved": "4%"}, "mean coordination number": {"bar": "missed, with an error in a change of 13% (15% among films), against a bar of 10% and 69% for predicting no change", "least_change_taken_as_resolved": "17%"}}}, "atoms_in_the_cell": {"Al": 4, "Ga": 12, "O": 57, "Sn": 5, "Zn": 23}, "density_g_per_cm3": 5.417, "youngs_modulus_gpa": 106.602, "mean_coordination": 4.614, "mean_bond_length_angstrom": 1.963, "formation_energy_ev_per_atom": -1.885, "bulk_modulus_gpa": 114.233, "shear_modulus_gpa": 39.645, "failures": [], "structure_from_the_learned_potential": {"cubic_cell_side_angstrom": 10.69, "positions_angstrom": {"Al": [[1.893, 4.71, 9.027], [2.883, 2.847, 6.568], [9.312, 5.716, 3.206], [1.688, 6.017, 3.451]], "Ga": [[7.123, 3.384, 10.247], [8.054, 8.359, 9.259], [9.09, 6.44, 6.331], [7.458, 0.138, 4.319], [6.02, 7.438, 6.928], [0.797, 1.518, 8.177], [4.025, 1.102, 3.371], [10.574, 3.391, 10.634], [4.595, 9.723, 5.343], [0.418, 9.721, 10.208], [7.24, 7.805, 4.103], [9.78, 1.199, 5.389]], "O": [[0.865, 7.952, 10.035], [1.815, 10.26, 0.743], [7.227, 2.805, 6.119], [3.255, 10.075, 4.057], [2.244, 7.067, 4.758], [4.572, 6.436, 7.447], [1.219, 10.371, 8.576], [4.253, 8.548, 1.553], [5.026, 0.067, 6.906], [7.239, 4.788, 0.769], [0.731, 4.994, 10.306], [5.844, 8.313, 5.261], [10.355, 7.751, 6.699], [5.457, 5.103, 4.406], [0.476, 2.394, 4.886], [9.253, 9.723, 8.844], [5.245, 3.102, 10.528], [7.563, 1.529, 8.793], [0.234, 10.275, 5.46], [9.574, 6.283, 1.573], [5.656, 0.454, 4.344], [0.114, 1.679, 9.927], [4.763, 5.801, 1.459], [9.733, 10.246, 0.684], [10.545, 2.864, 1.702], [2.559, 4.587, 2.757], [1.599, 7.268, 2.265], [9.912, 1.837, 7.186], [5.014, 3.22, 2.466], [3.982, 0.572, 9.482], [3.52, 5.112, 9.696], [7.711, 1.997, 0.855], [3.108, 8.929, 6.456], [8.854, 6.904, 4.48], [3.732, 8.783, 9.338], [8.932, 6.761, 8.995], [2.279, 1.151, 6.821], [4.358, 3.04, 7.545], [7.27, 8.353, 0.225], [9.03, 3.753, 9.683], [1.701, 3.243, 8.06], [7.274, 6.2, 6.44], [2.504, 2.87, 0.172], [2.436, 4.369, 5.703], [4.542, 0.587, 1.641], [8.188, 10.608, 6.043], [6.887, 4.274, 8.586], [2.226, 1.578, 2.983], [6.871, 6.874, 2.621], [7.785, 9.36, 3.282], [6.751, 8.723, 8.001], [3.875, 2.25, 5.019], [9.559, 4.669, 6.701], [1.794, 6.147, 7.976], [0.186, 5.161, 3.884], [8.119, 4.361, 3.41], [8.715, 1.379, 3.876]], "Sn": [[3.734, 9.972, 0.322], [6.292, 4.95, 2.545], [3.204, 10.247, 7.931], [3.761, 4.19, 0.97], [8.409, 3.174, 7.744]], "Zn": [[5.098, 4.719, 8.259], [8.856, 0.821, 10.138], [5.77, 7.503, 1.109], [6.976, 4.536, 5.396], [0.13, 7.086, 8.515], [2.956, 6.208, 6.319], [3.885, 4.03, 4.181], [5.874, 1.796, 1.254], [3.283, 7.018, 9.062], [1.736, 0.72, 4.797], [8.626, 5.793, 10.612], [8.739, 2.635, 2.429], [2.837, 8.553, 2.874], [1.084, 3.218, 3.177], [6.962, 0.009, 7.665], [3.855, 2.429, 9.359], [0.435, 4.164, 5.727], [1.281, 8.541, 5.639], [8.452, 9.171, 1.52], [1.486, 1.424, 1.141], [5.492, 1.918, 6.173], [9.699, 9.626, 6.968], [0.57, 6.738, 0.766]]}}, "structure_relaxed_by_dft": {"cubic_cell_side_angstrom": 10.662, "positions_angstrom": {"Al": [[1.889, 4.649, 9.08], [2.827, 2.844, 6.57], [9.268, 5.805, 3.256], [1.696, 6.057, 3.432]], "Ga": [[7.171, 3.397, 10.231], [8.03, 8.355, 9.168], [9.018, 6.446, 6.474], [7.444, 0.107, 4.216], [5.904, 7.466, 6.916], [0.782, 1.486, 8.185], [4.048, 1.206, 3.294], [10.488, 3.36, 10.61], [4.543, 9.734, 5.248], [0.481, 9.651, 10.233], [7.222, 7.798, 4.16], [9.753, 1.191, 5.345]], "O": [[0.963, 7.885, 10.015], [1.886, 10.168, 0.833], [7.198, 2.78, 6.084], [3.203, 10.123, 3.966], [2.183, 7.027, 4.793], [4.486, 6.44, 7.456], [1.246, 10.321, 8.604], [4.208, 8.488, 1.484], [4.99, 0.097, 6.832], [7.41, 4.698, 0.885], [0.716, 4.965, 10.355], [5.774, 8.312, 5.233], [10.339, 7.757, 6.712], [5.454, 5.032, 4.434], [0.472, 2.405, 4.853], [9.208, 9.726, 8.792], [5.291, 3.104, 10.54], [7.52, 1.477, 8.77], [0.24, 10.256, 5.396], [9.47, 6.639, 1.678], [5.64, 0.482, 4.273], [0.136, 1.607, 9.984], [4.856, 5.72, 1.433], [9.705, 10.013, 0.691], [10.498, 2.914, 1.714], [2.584, 4.638, 2.732], [1.551, 7.308, 2.256], [9.878, 1.787, 7.167], [5.002, 3.128, 2.494], [3.978, 0.592, 9.415], [3.507, 5.116, 9.723], [7.762, 1.955, 0.834], [3.083, 8.935, 6.379], [8.835, 6.919, 4.579], [3.758, 8.767, 9.253], [8.915, 6.727, 8.882], [2.242, 1.146, 6.811], [4.329, 3.08, 7.499], [7.379, 7.973, 0.197], [9.019, 3.673, 9.58], [1.658, 3.223, 8.067], [7.189, 6.236, 6.464], [2.53, 2.869, 0.11], [2.375, 4.35, 5.695], [4.585, 0.554, 1.59], [8.14, 10.547, 5.971], [6.862, 4.26, 8.567], [2.239, 1.659, 2.888], [6.86, 6.817, 2.688], [7.776, 9.281, 3.208], [6.653, 8.739, 8.008], [3.806, 2.245, 5.005], [9.461, 4.632, 6.649], [1.764, 6.067, 8.005], [0.185, 5.178, 3.801], [8.134, 4.396, 3.475], [8.684, 1.388, 3.837]], "Sn": [[3.794, 9.945, 0.252], [6.298, 4.889, 2.593], [3.2, 10.229, 7.864], [3.776, 4.151, 0.983], [8.361, 3.102, 7.713]], "Zn": [[5.091, 4.752, 8.219], [8.819, 0.712, 10.158], [5.763, 7.489, 1.187], [7.035, 4.556, 5.414], [0.16, 7.067, 8.503], [2.876, 6.185, 6.347], [3.831, 4.058, 4.221], [5.942, 1.734, 1.228], [3.203, 7.011, 9.105], [1.757, 0.769, 4.741], [8.396, 6.069, 0.011], [8.718, 2.677, 2.439], [2.642, 8.778, 2.658], [1.083, 3.259, 3.151], [6.912, 0.028, 7.592], [3.955, 2.448, 9.306], [0.379, 4.187, 5.676], [1.25, 8.532, 5.578], [8.721, 8.648, 1.608], [1.507, 1.426, 1.071], [5.457, 1.939, 6.099], [9.659, 9.619, 6.913], [0.574, 6.661, 0.764]]}}, "run_times": ["melt and quench on the learned potential PET-MAD-S 1.6 (with VASP's single points, to correct its pressure), 6 runs (96 to 101 atoms): 3,059 to 3,977 s each on 16 vCPUs (AMD EPYC).", "r²SCAN+rVV10 relaxation in VASP, 6 runs (96 to 101 atoms): 960 to 4,771 s each on 16 vCPUs (AMD EPYC, Intel Xeon).", "r²SCAN response to a field in VASP, 4 runs (96 to 101 atoms): 1,169 to 2,668 s each on 16 vCPUs (AMD EPYC, Intel Xeon).", "r²SCAN+rVV10 force constants in VASP, 4 runs (96 to 101 atoms): 1,520 to 2,178 s each on 16 vCPUs (AMD EPYC).", "r²SCAN+rVV10 elastic constants in VASP, 6 runs (96 to 101 atoms): 2,875 to 6,170 s each on 16 vCPUs (AMD EPYC, Intel Xeon).", "HSE06 levels in VASP, 4 runs (96 to 101 atoms): 235 to 391 s each on 16 vCPUs (AMD EPYC, Intel Xeon).", "r²SCAN optical spectrum in VASP, 4 runs (96 to 101 atoms): 1,082 to 1,945 s each on 16 vCPUs (AMD EPYC, Intel Xeon)."]}